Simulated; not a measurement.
{"formula": "ScCr2B6", "space_group": "Immm", "property": "orbital make-up of the electronic states", "method": {"name": "r²SCAN, with Löwdin's projections of the states", "program": "our DFT code", "known_error": "In our tests on 61 crystals, our DFT code and VASP agreed within 0.05 eV on a centre and 1 point on a share nine times in ten, but another choice of orbitals often changes a share by 10 to 60% of itself, and typically moves a centre by 0.1 eV, or by 0.3 for an early metal's d and 0.7 for a metal's p."}, "notes": ["Our DFT code projects the states on free atoms' orbitals, made orthogonal by Löwdin's method, and our own script averages over energy, so counts and shares are approximate.", "A shell's centre is the mean energy of the middle 80% of its filled states, over all its element's atoms, and its marks are the means around their 10% and 90% points. Its count includes its share of the bonds, so a formally empty shell has one too.", "Energies are from the Fermi level, and states are counted down to −17 eV. A shell may have gaps between its marks, so its centre is a mean and needn't be a level. Weight in a distant band can pull a mark far out, and the centre too.", "Densities of states are of both spins, and are converged to about 5%, except beside narrow peaks and in dips. Those at the Fermi level are averaged over about 0.1 eV, so beside a steep edge they take in its tail.", "The rest of the states lies in shells that aren't named, such as most elements' outer s, or in no orbital, as between the atoms. Most metals' empty p shells aren't projected on, so their neighbours' counts and shares take in part of that weight.", "The d shell of Sc is wide enough to take in part of the neighbours' states, so its weight in the filled states and at the Fermi level can be too high.", "The remaining notes are on the crystal's structure and ground state.", "r²SCAN puts the magnetic metals Cr, Fe and Co too low in energy beside many of their compounds, so one that has been made can seem unstable, most of all where that element is among its competing phases."], "caution": "The crystal's structure or ground state is in some doubt; see the notes after the results.", "structure": {"cell": {"a": 3.01, "b": 6.365, "c": 8.242}, "sites": [["Sc", "2a", 0, 0, 0], ["Cr", "4j", 0.5, 0, 0.3469], ["B", "4h", 0, 0.1485, 0.5], ["B", "8l", 0, 0.2418, 0.3052]], "relaxed_in": "r²SCAN", "starting_structure": "a calculated one from the Alexandria database"}, "values": {"filled_shells": {"Sc 3d": {"electrons_per_atom": 1.7, "centre_eV": -2.97, "lower_mark_eV": -8.0, "upper_mark_eV": -0.6}, "Cr 3d": {"electrons_per_atom": 5.1, "centre_eV": -3.04, "lower_mark_eV": -7.6, "upper_mark_eV": -0.5}, "B 2p": {"electrons_per_atom": 2.5, "centre_eV": -5.28, "lower_mark_eV": -10.1, "upper_mark_eV": -2.1}}, "states_at_the_fermi_level_per_eV_per_atom": 0.36, "mean_states_per_eV_per_atom_in_ranges_from_the_fermi_level": {"−1.5 to 0 eV": 0.3, "−0.3 to 0 eV": 0.39, "0 to 0.3 eV": 0.35, "0 to 1.5 eV": 0.43}, "shares_at_the_fermi_level_percent": {"Cr 3d": 67, "B 2p": 20, "Sc 3d": 10, "the rest": 3}, "states_at_the_fermi_level_per_eV_per_atom_of_its_element": {"Sc 3d": 0.31, "Cr 3d": 1.09, "B 2p": 0.11}}, "ground_state": {"method": "r²SCAN", "program": "our DFT code", "energy_above_hull_meV_per_atom": 105, "magnetic_order": "antiferromagnetic", "kind_of_order_is_decided_in_this_method": false}, "notes_on_the_results": {"notes": ["Within 1.5 eV of the Fermi level the density of states, per eV and atom and averaged over about 0.1 eV, is highest (0.54) at +0.85 eV. Within 1.5 eV of the Fermi level it is lowest (0.22) at −1.15 eV.", "The remaining notes are on the crystal's structure and ground state.", "The magnetic order is undecided, since the lowest states are too close to rank with confidence. DFT often gives a metal weak moments that the real one lacks, so this one's may not be real."]}, "run_times": {"this_property": ["Our DFT code, r²SCAN single point with density of states (18 atoms, 7×7×7 k-mesh, 2,028-point k-mesh for the density of states, spin-polarised): 3.0 min on 16 vCPUs (Intel Xeon)."]}}